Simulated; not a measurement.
{"formula": "S2O6I2F2", "space_group": "P2_12_12_1", "property": "relaxed structure and formation energy", "method": {"name": "r²SCAN+rVV10", "program": "dft", "known_error": "On crystals of molecules or chains in our tests, it missed measured formation enthalpies by 0.07 eV per atom and volumes by 3% on average. Its competing phases and elements may have used any of our builds. Put on one zero, their energies agreed within 0.13 meV per atom in nine of ten, but about one magnetic run in fifty ended in another state."}, "notes": ["The values with spin–orbit coupling rest on a further run, with no atom moved. All the others leave it out.", "The hull is built from a list of measured and predicted phases of these elements, in the same method. Most of those were relaxed by a learned potential and then loosely by DFT, which in a few left the potential's cell as it was.", "A label such as S1 counts that element's sites, in the structure's order.", "Our list of phases has no other structure of this formula, so none was compared.", "The gap in r²SCAN+rVV10 is typically 20 to 30% too narrow, by our tests.", "With spin–orbit coupling a gap in r²SCAN+rVV10 is usually too narrow, so it needn't be nearer the real one than the gap without."], "caution": "Some of these results are doubtful; see the notes after them.", "structure": {"cell": {"a": 5.308, "b": 11.76, "c": 13.518}, "sites": [["S", "4a", 0.0588, 0.1752, 0.1587], ["S", "4a", 0.1719, 0.6014, 0.9922], ["I", "4a", 0.0646, 0.0413, 0.8375], ["I", "4a", 0.2101, 0.1826, 0.6923], ["O", "4a", 0.0422, 0.2766, 0.2309], ["O", "4a", 0.0077, 0.6635, 0.0565], ["O", "4a", 0.0918, 0.5814, 0.3114], ["O", "4a", 0.0658, 0.408, 0.5205], ["O", "4a", 0.1547, 0.6332, 0.8863], ["O", "4a", 0.1837, 0.8378, 0.6328], ["F", "4a", 0.071, 0.4768, 0.9938], ["F", "4a", 0.0759, 0.7272, 0.434]], "relaxed_in": "r²SCAN+rVV10", "before_relaxation": {"source": "a calculated one from the Materials Project", "space_group": "P2_12_12_1", "cell": {"a": 5.72, "b": 12.507, "c": 13.713}, "sites": [["S", "4a", 0.0408, 0.1776, 0.1691], ["S", "4a", 0.1591, 0.6002, 0.9909], ["I", "4a", 0.0446, 0.0483, 0.8423], ["I", "4a", 0.1979, 0.1759, 0.6969], ["O", "4a", 0.0133, 0.2824, 0.2298], ["O", "4a", 0.0296, 0.6694, 0.0549], ["O", "4a", 0.0953, 0.5907, 0.2941], ["O", "4a", 0.0991, 0.4242, 0.5158], ["O", "4a", 0.1431, 0.6278, 0.885], ["O", "4a", 0.2164, 0.8335, 0.6469], ["F", "4a", 0.0281, 0.4874, 0.9962], ["F", "4a", 0.084, 0.7137, 0.4299]]}}, "values": {"formation_energy_eV_per_atom": -1.168, "energy_above_hull_meV_per_atom": 0, "cohesive_energy_eV_per_atom": 3.5, "band_gap_eV": 2.33, "gap_is_direct": false, "least_direct_gap_eV": 2.36, "density_g_per_cm3": 3.56, "volume_Å3_per_atom": 17.58, "magnetic_order": "none", "formation_energy_with_spin_orbit_eV_per_atom": -1.171, "band_gap_with_spin_orbit_eV": 2.18, "least_direct_gap_with_spin_orbit_eV": 2.21, "dimensions_of_bonding": 1, "is_polar": false, "nearest_neighbours_Å": {"S–O": 1.42, "S–F": 1.56, "I–O": 2.1}, "neighbours": {"S1 and S2": "3 O at 1.42 to 1.54 Å and 1 F at 1.56 to 1.57 Å", "I1": "1 O at 2.57 Å and 1 I at 2.69 Å (O–I–I 179°)", "I2": "2 O at 2.10 and 2.28 Å (178° apart) and 1 I at 2.69 Å", "O1 and O5": "1 S at 1.48 to 1.54 Å and 1 I at 2.10 to 2.28 Å (S–O–I 122 to 124°)", "O2, O3 and O6": "1 S at 1.42 to 1.43 Å", "O4": "1 S at 1.45 Å and 1 I at 2.57 Å (S–O–I 120°)", "F1 and F2": "1 S at 1.56 to 1.57 Å"}, "lowest_mixture_of_other_formulas": [{"formula": "S4I2O15", "space_group": "P1", "share_of_atoms": 0.5, "formation_energy_eV_per_atom": -1.007, "structure_is_from": "the Materials Project"}, {"formula": "SO2F2", "space_group": "P4_12_12", "share_of_atoms": 0.357, "formation_energy_eV_per_atom": -1.669, "structure_is_from": "the Materials Project"}, {"formula": "I2", "share_of_atoms": 0.114}, {"formula": "IF5", "space_group": "C2/c", "share_of_atoms": 0.029, "formation_energy_eV_per_atom": -1.729, "structure_is_from": "the Materials Project"}], "energy_above_that_mixture_meV_per_atom": -19}, "notes_on_the_results": {"notes": ["DFT reaches this structure both by itself and after a learned potential has taken the relaxation's first steps. No distortion of lower symmetry was looked for, except any that an order of spins or orbitals brings, so the crystal may be unstable against one.", "The strongest bonds, judged by their lengths, form chains, and the shortest contact between those is O–F at 2.73 Å.", "The formation energy is relative to orthorhombic S₈, solid I₂, O₂ molecules and F₂ molecules.", "No moments survive from a start with parallel spins.", "The band gap is indirect, from Γ to a point near k = (0.29, 0, 0). The least direct gap lies at a point near k = (0.25, 0, 0). Here k is in the reciprocal axes of the conventional cell.", "Its band edges weren't searched for again with spin–orbit coupling, so its gap with that may be too wide.", "The relaxed crystal is itself among the listed phases, one from the Materials Project, and the Materials Project or the COD lists a sample in its space group."]}, "run_times": {"relaxation_and_ground_state": ["The learned potential PET-MAD, first guess at the structure, which DFT may not use (48 atoms): 32 s on 4 vCPUs (AMD EPYC).", "r²SCAN+rVV10 single point, 2 runs (48 atoms, 12 k-points, spin-polarised): 25 to 33 s each on 16 vCPUs (AMD EPYC).", "r²SCAN+rVV10 single point (48 atoms, 8 k-points): 25 s on 4 vCPUs (AMD EPYC).", "r²SCAN+rVV10 relaxation, 5 runs (48 atoms): from 17 s (12 k-points, 2 steps) to 74 s (12 k-points, 15 steps) on 16 vCPUs (AMD EPYC), summing to 3.3 min.", "r²SCAN+rVV10 single point with band energies, 2 runs (48 atoms, 12 k-points): 31 s (bands at 21 k-points) and 69 s (bands at 57 k-points) on 16 vCPUs (AMD EPYC).", "r²SCAN+rVV10+SOC single point with band energies (48 atoms, 8 k-points, bands at 14 k-points): 79 s on 16 vCPUs (AMD EPYC).", "Together these used 2.0 vCPU-hours."]}}